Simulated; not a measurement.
{"formula": "Y3RhAu", "space_group": "P-1", "property": "relaxed structure and formation energy", "method": {"name": "r²SCAN", "program": "our DFT code", "known_error": "On alloys and other crystals with few anions or none in our tests, it missed measured formation enthalpies by 0.05 eV per atom and volumes by 1.5% on average. Its competing phases and elements may have used any of our builds. Put on one zero, their energies agreed within 0.13 meV per atom in nine of ten, but about one magnetic run in fifty ended in another state."}, "notes": ["The values with spin–orbit coupling rest on a further run, with no atom moved. All the others leave it out. In our tests on six compounds, our DFT code and VASP differed by 0.01 eV per atom on average in the coupling's effect on the formation energy.", "The hull is built from a list of measured and predicted phases of these elements, in the same method. Most of those were relaxed by a learned potential and then loosely by DFT, which in a few left the potential's cell as it was.", "In our tests the cohesive energies of 22 transition metals missed by 0.4 eV per atom on average, and a compound carries its elements' errors in proportion.", "The states at the Fermi level are averaged over about 0.1 eV.", "A label such as Y1 counts that element's sites, in the structure's order.", "The formation energy is relative to hcp Y (ferromagnetic in r²SCAN, unlike the real metal; the moments lower that metal by about 40 meV per Y atom), fcc Rh and fcc Au.", "Our list of phases has no other structure of this formula, so none was compared."], "values": {"formation_energy_eV_per_atom": -0.699, "energy_above_hull_meV_per_atom": 91, "cohesive_energy_eV_per_atom": 4.94, "band_gap_eV": 0.0, "states_at_fermi_level_per_eV_per_atom": 0.7, "unenhanced_sommerfeld_coefficient_mJ_per_K2_per_mol_of_atoms": 1.65, "density_g_per_cm3": 7.48, "volume_Å3_per_atom": 25.16, "magnetic_order": "none", "formation_energy_with_spin_orbit_eV_per_atom": -0.711, "band_gap_with_spin_orbit_eV": 0.0, "states_at_fermi_level_with_spin_orbit_per_eV_per_atom": 0.69, "dimensions_of_bonding": 3, "is_polar": false, "nearest_neighbours_Å": {"Y–Rh": 2.7, "Y–Au": 3.01}, "neighbours": {"Y1": "2 Rh at 2.81 and 3.12 Å, 3 Au (1 at 3.04, 1 at 3.13 and 1 at 3.15 Å) and 5 Y at 3.43 to 3.69 Å", "Y2": "3 Rh (1 at 2.88, 1 at 2.92 and 1 at 3.01 Å), 2 Au at 3.01 and 3.11 Å and 6 Y at 3.50 to 3.68 Å", "Y3": "2 Rh at 2.70 and 2.74 Å (95° apart), 2 Au at 3.06 and 3.07 Å and 7 Y at 3.43 to 3.69 Å", "Rh": "7 Y at 2.70 to 3.12 Å and 1 Rh at 2.74 Å", "Au": "7 Y at 3.01 to 3.15 Å and 1 Au at 3.02 Å"}, "lowest_mixture_of_other_formulas": [{"formula": "Y5Rh3", "space_group": "P4/ncc", "share_of_atoms": 0.533, "formation_energy_eV_per_atom": -0.737, "structure_is_by_analogy": true}, {"formula": "YAu", "space_group": "Cmcm", "share_of_atoms": 0.267, "formation_energy_eV_per_atom": -0.957, "structure_is_from": "the Materials Project"}, {"formula": "Y2Au", "space_group": "Pnma", "share_of_atoms": 0.2, "formation_energy_eV_per_atom": -0.709, "structure_is_from": "the Materials Project"}], "energy_above_that_mixture_meV_per_atom": 91}, "structure": {"cell": {"a": 5.599, "b": 6.601, "c": 7.893, "alpha": 101.73, "beta": 96.78, "gamma": 115.14}, "sites": [["Y", "2i", 0.0293, 0.2104, 0.3297], ["Y", "2i", 0.3089, 0.8507, 0.1496], ["Y", "2i", 0.3498, 0.471, 0.7708], ["Rh", "2i", 0.2318, 0.1704, 0.978], ["Au", "2i", 0.4128, 0.7489, 0.4976]], "relaxed_in": "r²SCAN", "before_relaxation": {"source": "a calculated one from the Alexandria database", "space_group": "P-1", "cell": {"a": 5.592, "b": 6.593, "c": 7.995, "alpha": 101.95, "beta": 97.78, "gamma": 114.63}, "sites": [["Y", "2i", 0.0352, 0.2089, 0.3229], ["Y", "2i", 0.3117, 0.8468, 0.1449], ["Y", "2i", 0.3355, 0.4643, 0.7636], ["Rh", "2i", 0.2326, 0.1791, 0.9824], ["Au", "2i", 0.4002, 0.7476, 0.4955]]}}, "notes_on_the_results": {"notes": ["DFT reaches this structure both by itself and after a learned potential has taken the relaxation's first steps. No distortion of lower symmetry was looked for, except any that an order of spins or orbitals brings, so the crystal may be unstable against one.", "No lower state came from starting with parallel or opposed spins."]}, "run_times": {"relaxation_and_ground_state": ["The learned potential PET-MAD, first guess at the structure, which DFT may not use (10 atoms): 15 s on 4 vCPUs (Intel Xeon).", "Our DFT code, r²SCAN single point, 2 runs (10 atoms, 48 k-points, spin-polarised): 61 to 64 s each on 4 vCPUs (Intel Xeon).", "Our DFT code, r²SCAN single point, 10 runs (10 atoms): from 13 s (144 k-points, light settings) to 34 s (144 k-points, spin-polarised, light settings) on 16 vCPUs (Intel Xeon), summing to 3.7 min.", "Our DFT code, r²SCAN relaxation, 2 runs (10 atoms): 7 s (60 k-points, 4 steps) and 29 s (160 k-points, 6 steps) on 16 vCPUs.", "Our DFT code, r²SCAN single point with band energies (10 atoms, 210 k-points, bands at 504 k-points): 28 s on 16 vCPUs (Intel Xeon).", "Our DFT code, r²SCAN single point with density of states (10 atoms, 96 k-points, 768-point k-mesh for the density of states): 22 s on 16 vCPUs (Intel Xeon).", "Our DFT code, r²SCAN+SOC single point with density of states (10 atoms, 96 k-points, 768-point k-mesh for the density of states): 2.1 min on 16 vCPUs (Intel Xeon).", "Together these used 2.1 vCPU-hours."]}}